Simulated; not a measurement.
{"formula": "Ni12SnB5", "space_group": "Immm", "property": "Mössbauer parameters", "of": {"nucleus": "119Sn"}, "method": {"name": "r²SCAN", "program": "dft", "known_error": "In our tests its isomer shifts missed 27 measured ones by 0.12 mm/s on average, and its splittings were typically a quarter off, and too large for tin(II)."}, "notes": ["The parameters are for atoms at rest. Velocities are for the γ ray of 23.87 keV. The splitting has the sign of eQVzz, for the excited level's tabulated quadrupole moment Q of −132 mb (Stone, IAEA, INDC(NDS)-0833, 2021).", "The isomer shift is against CaSnO₃ or SnO₂, from the density at the nucleus by a straight line that is fitted to the measured shifts of 27 sites. How well it ranks similar crystals hasn't been tested.", "Spin–orbit coupling is left out, which can move the gradients at and beside Sn. In our tests it moved some heavy elements' by next to nothing, and Bi's in Bi₂Se₃ by over half.", "Where the asymmetry is near 1, the signs and Vzz's axis say little."], "structure": {"cell": {"a": 6.72, "b": 6.748, "c": 7.616}, "sites": [["Ni", "8l", 0, 0.1852, 0.2839], ["Ni", "8m", 0.3186, 0, 0.18], ["Ni", "8n", 0.2185, 0.3211, 0], ["Sn", "2a", 0, 0, 0], ["B", "2c", 0.5, 0.5, 0], ["B", "4h", 0, 0.3549, 0.5], ["B", "4j", 0.5, 0, 0.3841]], "relaxed_in": "r²SCAN", "starting_structure": "a calculated one from the Alexandria database"}, "values": {"sites": {"Sn": {"isomer_shift_mm_per_s": 1.33, "quadrupole_splitting_mm_per_s": 0.66, "Vzz_1e21_V_per_m2": -7.0, "asymmetry": 0.96, "Vzz_axis": "along c"}}}, "ground_state": {"method": "r²SCAN", "program": "dft", "energy_above_hull_meV_per_atom": 87, "magnetic_order": "none"}, "notes_on_the_results": {"notes": ["By Löwdin's projections, Sn's valence shell holds 1.39 s and 3.21 p electrons, of which the p orbital along the axis of Vzz holds 1.11 electrons, and the two across it 1.05 each on average. These counts move charge from anions to cations, so they compare only between sites with like neighbours, and to about 0.03 electron. In our tests an imbalance of under 0.2 electron followed the gradient poorly. In a few test crystals an s electron was worth about +3.6 mm/s of shift, and a p electron −0.4."]}, "run_times": {"this_property": ["r²SCAN single point with electric field gradients, 2 runs (18 atoms): 9 s (8×8×8 k-mesh) and 52 s (11×11×11 k-mesh) on 16 vCPUs.", "r²SCAN single point (18 atoms, 8×8×8 k-mesh): 41 s on 16 vCPUs (Intel Xeon).", "Together these used 27 vCPU-minutes."]}}